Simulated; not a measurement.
{"formula": "PbAlO(BO3)", "space_group": "Pnma", "property": "the elastic constants, and the bulk, shear and Young's moduli", "method": {"name": "small strains, starting from the crystal as relaxed in r²SCAN", "program": "VASP 6.6.1", "run_in": "r²SCAN", "as_run": ["VASP strained the relaxed crystal, in r²SCAN."], "by_quantity": ["bulk modulus: r²SCAN, Hill's mean"], "in_general": "The cell is strained slightly along each independent direction, its atoms are relaxed, and the elastic constants are read from the stresses, in the ground state's own method and magnetic order. The moduli are Hill's means for a dense polycrystal at 0 K. They say how a perfect crystal gives at first, and nothing of when it yields or breaks. Our DFT code, VASP or ABINIT gives the forces and stresses, and our own scripts fit the constants to them. Outside our DFT code they also relax the atoms, and they correct VASP's stress for its cutoff."}, "notes": ["VASP strained the relaxed crystal, in r²SCAN."], "caution": "Some of these results are doubtful; see the notes after them.", "values": {"bulk_modulus_in_GPa": 87, "shear_modulus_in_GPa": 53, "Young's_modulus_in_GPa": 133}, "structure": {"cell": {"a": 7.013, "b": 5.746, "c": 8.046}, "sites": [["Pb", "4c", 0.0672, 0.25, 0.3622], ["Al", "4a", 0, 0, 0], ["B", "4c", 0.2709, 0.25, 0.757], ["O", "4c", 0.1644, 0.25, 0.9006], ["O", "4c", 0.4018, 0.25, 0.3891], ["O", "8d", 0.1731, 0.5438, 0.184]], "relaxed_in": "r²SCAN", "starting_structure": "a measured one from the Crystallography Open Database"}, "notes_on_the_results": {"notes": ["Elastic constants in GPa (atoms relaxed under strains of about 1%, x along a and y in the plane of a and b): C₁₁ = 86.6, C₁₂ = 37.4, C₁₃ = 85.1, C₂₂ = 243, C₂₃ = 70.3, C₃₃ = 153, C₄₄ = 93.5, C₅₅ = 78.9, C₆₆ = 61.9.", "A polycrystal, by Hill's mean: bulk modulus 86.5 GPa, shear modulus 53.4 GPa, Young's modulus 133 GPa, Poisson's ratio 0.24. The crystal is so anisotropic that the mean is only a rough guide, since Reuss's and Voigt's bounds put the shear modulus between 40.7 and 66.1 GPa."]}, "run_times": {"this_calculation": ["The learned potential PET-OMat, finite-difference Hessian to precondition DFT's relaxation, 7 runs (28 atoms): 9 to 20 s each on 4 vCPUs, summing to 86 s.", "VASP, r²SCAN relaxation in a fixed cell for the elastic constants, 7 runs (28 atoms, 72 k-points): from 9.3 min (2 steps) to 24 min (4 steps) on 16 vCPUs, summing to 1.9 h.", "Together these used 30 vCPU-hours."]}}